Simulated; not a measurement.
{"formula": "CaAg2Ga4", "space_group": "C2/m", "property": "electric field gradients and quadrupole couplings", "method": {"name": "r²SCAN", "program": "dft", "known_error": "In our tests on 74 crystals, 83 quadrupole couplings of various elements lay typically 10% from the measured ones, and within 25% four times in five, though small ones can be far off."}, "notes": ["The gradients are for atoms at rest. Vzz is the tensor's principal value of largest size. A coupling is the size of eQVzz/h, for the isotope's tabulated quadrupole moment Q (Stone, IAEA, INDC(NDS)-0833, 2021)."], "caution": "Some of these results are doubtful; see the notes after them.", "values": {"sites": {"Ca": {"Vzz_1e21_V_per_m2": -1.13, "asymmetry": 0.89, "isotope": "43Ca", "quadrupole_coupling_size_MHz": 1.12, "highest_NQR_line_MHz": 0.219}, "Ag": {"Vzz_1e21_V_per_m2": 3.23, "asymmetry": 0.31}, "Ga": {"Vzz_1e21_V_per_m2": 3.27, "asymmetry": 0.49, "Vzz_axis": "at 89° to its shortest bond (to Ga)", "isotope": "69Ga", "quadrupole_coupling_size_MHz": 13.5, "highest_NQR_line_MHz": 7.03}}}, "structure": {"cell": {"a": 9.244, "b": 6.702, "c": 5.174, "beta": 123.25}, "sites": [["Ca", "2a", 0, 0, 0], ["Ag", "4i", 0.4308, 0, 0.1809], ["Ga", "8j", 0.1846, 0.194, 0.6544]], "relaxed_in": "r²SCAN", "starting_structure": "a calculated one from the Alexandria database"}, "ground_state": {"method": "r²SCAN", "program": "dft", "energy_above_hull_meV_per_atom": 112, "magnetic_order": "none"}, "notes_on_the_results": {"notes": ["By Löwdin's projections, Ga's p orbital along the axis of Vzz holds 0.77 electrons, and the two across it 0.77 each on average. These counts move charge from anions to cations, so they compare only between sites with like neighbours, and to about 0.03 electron. In our tests an imbalance of under 0.2 electron followed the gradient poorly.", "At Ca and Ag, a coarser mesh of k-points may change the gradient by up to a quarter, or by 0.04 × 10²¹ V/m² where it is small.", "Where the asymmetry is near 1, Vzz's sign and axis say little."]}, "run_times": {"this_property": ["r²SCAN single point with electric field gradients, 2 runs (7 atoms): 11 s (1,452 k-points) and 28 s (3,072 k-points) on 16 vCPUs (AMD EPYC).", "r²SCAN single point (7 atoms, 640 k-points): 36 s on 4 vCPUs (AMD EPYC).", "Together these used 13 vCPU-minutes."]}}